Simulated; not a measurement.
{"formula": "YNiC2", "space_group": "Amm2", "property": "sound speeds, the Debye temperature, and rough estimates of the thermal conductivity", "method": {"name": "Christoffel's equation for sound, starting from the crystal as relaxed in r²SCAN", "program": "VASP 6.6.1", "run_in": "r²SCAN", "by_quantity": ["Debye temperature, longitudinal speed of sound, transverse speed of sound: r²SCAN, from the elastic constants"], "in_general": "The elastic constants, from strained cells in the ground state's own method, give the speeds and the Debye temperature. Cahill's model gives the conductivity of a glass, and Slack's formula a rough one for the crystal, with no scattering calculated and the anharmonicity guessed from Poisson's ratio. In our test on 51 measured crystals, with r²SCAN's elastic constants, Slack's was typically off by a factor of 2.6, either way. The ground state's own program gives the stresses. Our own scripts fit the elastic constants to them, and apply the published formulas."}, "values": {"longitudinal_sound_speed_of_a_polycrystal_in_km/s": 7.21, "shear_sound_speed_of_a_polycrystal_in_km/s": 4.21, "Debye_mean_of_the_sound_speeds_in_km/s": 4.63, "highest_sound_speed_in_any_direction_in_km/s": 8.36, "lowest_sound_speed_in_any_direction_in_km/s": 3.81, "acoustic_impedance_of_a_polycrystal_in_MRayl": 42.4, "Debye_temperature_from_the_elastic_constants_in_K": 600, "least_lattice_thermal_conductivity_at_300_K_by_Cahill's_model_in_W/(m_K)": 1.31, "lattice_thermal_conductivity_at_300_K_by_Slack's_formula_in_W/(m_K)": null}, "structure": {"cell": {"a": 3.613, "b": 4.484, "c": 5.981}, "sites": [["Y", "2a", 0, 0, 0], ["Ni", "2b", 0.5, 0, 0.3901], ["C", "4e", 0.5, 0.1524, 0.7001]], "relaxed_in": "r²SCAN", "starting_structure": "a calculated one from the Materials Project"}, "notes_on_the_results": {"notes": ["Sound, from the elastic constants by VASP's r²SCAN: in a polycrystal 7.21 km/s lengthwise and 4.21 in shear, from a bulk modulus of 167 GPa, a shear modulus of 104 GPa and a density of 5.88 g/cm³. Its acoustic impedance is 42.4 MRayl.", "The three waves' speeds in km/s are 6.16, 3.97 and 3.81 along a; 8.25, 4.87 and 3.81 along b; 7.60, 4.87 and 3.97 along c. Over all directions they range from 3.81 to 8.36.", "Debye temperature: 600 K, from a mean speed of 4.63 km/s, which is over the single crystal's directions and weights the slowest waves most.", "Cahill's model gives 1.31 W/(m K) at 300 K for the conductivity that its lattice would have as a glass, which is roughly the least that it could have.", "In r²SCAN it is a metal, whose electrons carry and scatter heat, so Slack's estimate is left out."]}, "run_times": {"this_calculation": ["The learned potential PET-OMat, finite-difference Hessian to precondition DFT's relaxation, 6 runs (4 atoms): 9 to 14 s each on 4 vCPUs (Intel Xeon), summing to 67 s.", "VASP, r²SCAN relaxation in a fixed cell for the elastic constants, 6 runs (4 atoms, 20×20×20 k-mesh): from 47 min to 68 min (both of those: 4 steps) on 32 vCPUs (AMD EPYC), summing to 5.8 h.", "Together these used 185 vCPU-hours."]}}